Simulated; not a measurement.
{"formula": "InRhTeO6", "space_group": "P-31c", "property": "relaxed structure and formation energy", "method": {"name": "r²SCAN", "program": "dft", "known_error": "On oxides and halides in our tests, it missed measured formation enthalpies by 0.07 eV per atom and volumes by 1% on average. Its competing phases and elements may have used any of our builds. Put on one zero, their energies agreed within 0.13 meV per atom in nine of ten, but about one magnetic run in fifty ended in another state."}, "notes": ["A learned potential took the relaxation's first steps, and DFT finished it. No distortion of lower symmetry was looked for, except any that an order of spins or orbitals brings, so the crystal may be unstable against one.", "The values with spin–orbit coupling rest on a further run, with no atom moved. All the others leave it out.", "The hull is built from a list of measured and predicted phases of these elements, in the same method. Most of those were relaxed by a learned potential and then loosely by DFT, which in a few left the potential's cell as it was.", "In our tests the cohesive energies of 22 transition metals missed by 0.4 eV per atom on average, and a compound carries its elements' errors in proportion.", "Our list of phases has no other structure of this formula, so none was compared.", "The gap of an oxide of Zn, Cd, In or tetravalent Sn in r²SCAN is often half the real one."], "structure": {"cell": {"a": 5.159, "c": 9.139}, "sites": [["In", "2b", 0, 0, 0], ["Rh", "2c", "1/3", "2/3", 0.25], ["Te", "2d", "2/3", "1/3", 0.25], ["O", "12i", 0.0122, 0.3589, 0.6335]], "relaxed_in": "r²SCAN", "before_relaxation": {"source": "a calculated one from the Alexandria database", "space_group": "P-31c", "cell": {"a": 5.234, "c": 9.283}, "sites": [["In", "2b", 0, 0, 0], ["Rh", "2c", "1/3", "2/3", 0.25], ["Te", "2d", "2/3", "1/3", 0.25], ["O", "12i", 0.0093, 0.3591, 0.6332]]}}, "values": {"formation_energy_eV_per_atom": -1.288, "energy_above_hull_meV_per_atom": 0, "cohesive_energy_eV_per_atom": 4.3, "band_gap_eV": 1.12, "gap_is_direct": false, "least_direct_gap_eV": 1.41, "density_g_per_cm3": 6.96, "volume_Å3_per_atom": 11.7, "magnetic_order": "none", "formation_energy_with_spin_orbit_eV_per_atom": -1.28, "band_gap_with_spin_orbit_eV": 1.11, "least_direct_gap_with_spin_orbit_eV": 1.36, "dimensions_of_bonding": 3, "is_polar": false, "nearest_neighbours_Å": {"Te–O": 1.94, "Rh–O": 2.02, "In–O": 2.19}, "neighbours": {"In": "6 O at 2.19 Å [InO₆ octahedron]", "Rh": "6 O at 2.02 Å [RhO₆ octahedron, angles 81 to 95°]", "Te": "6 O at 1.94 Å [TeO₆ octahedron, angles 85 to 93°]", "O": "1 Te at 1.94 Å, 1 Rh at 2.02 Å and 1 In at 2.19 Å"}, "shortest_distances_of_other_pairs_Å": {"In–Rh": 3.75}, "lowest_mixture_of_other_formulas": [{"formula": "In2TeO6", "space_group": "P321", "share_of_atoms": 0.5, "formation_energy_eV_per_atom": -1.581, "structure_is_from": "the Materials Project"}, {"formula": "RhO2", "space_group": "P4_2/mnm", "share_of_atoms": 0.333, "formation_energy_eV_per_atom": -0.956, "structure_is_from": "the Materials Project"}, {"formula": "TeO2", "space_group": "P4_32_12", "share_of_atoms": 0.167, "formation_energy_eV_per_atom": -1.056, "structure_is_from": "the Materials Project"}], "energy_above_that_mixture_meV_per_atom": -2}, "notes_on_the_results": {"notes": ["Through its 6 O, In shares corners with 6 Rh and 6 Te. Through its 6 O, Rh shares edges with 3 Te, and corners with 6 In. Through its 6 O, Te shares edges with 3 Rh, and corners with 6 In.", "The formation energy is relative to tetragonal In, fcc Rh, trigonal Te and O₂ molecules.", "No moments survive from a start with parallel spins.", "The band gap is indirect, from a point near k = (0.52, −0.04, 0.32) to Γ. The least direct gap lies at Γ. Here k is in the reciprocal axes of the conventional cell."]}, "run_times": {"relaxation_and_ground_state": ["The learned potential PET-MAD, first guess at the structure, which DFT may not use (18 atoms): 14 s on 4 vCPUs (AMD EPYC).", "r²SCAN single point, 3 runs (18 atoms): from 7 s (48 k-points) to 14 s (196 k-points) on 4 vCPUs (AMD EPYC), summing to 33 s.", "r²SCAN relaxation (18 atoms, 48 k-points, 6 steps): 13 s on 4 vCPUs (AMD EPYC).", "r²SCAN single point with band energies, 3 runs (18 atoms, 48 k-points): from 9 s (bands at 15 k-points) to 15 s (bands at 52 k-points) on 4 vCPUs (AMD EPYC), summing to 33 s.", "r²SCAN+SOC single point with band energies (18 atoms, 48 k-points, bands at 10 k-points): 19 s on 16 vCPUs (Intel Xeon).", "Together these used 11 vCPU-minutes."]}}